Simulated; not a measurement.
{"formula": "AgCrIrO6", "space_group": "P-31c", "property": "band gap", "method": {"name": "HSE06, without phonons or spin–orbit coupling", "program": "dft", "known_error": "In our tests on 44 magnetic insulators of 3d metals, HSE06 missed the measured gap, mostly an edge of absorption, by 0.7 eV on average, and was usually too wide."}, "notes": ["Whether the gap is direct is judged in the zone of the magnetic cell, which is twice as large as the crystal's primitive cell and folds its bands.", "HSE06 with spin–orbit coupling isn't set up here for magnets.", "Spin–orbit coupling, which is left out, may change this gap.", "The remaining notes are on the crystal's structure and ground state.", "Without a U, r²SCAN can turn an insulating oxide or halide with moments into a metal.", "The magnetic orders were compared without spin–orbit coupling, which is strong on Ir, and can change which is lowest.", "r²SCAN can give a metal moments that are too large, or that the real one lacks, and can choose the wrong order."], "caution": "Some of these results are doubtful; see the notes after them.", "values": {"band_gap_eV": 0.14, "gap_type": "indirect", "least_direct_gap_eV": 0.23, "band_gap_with_spin_orbit_eV": null}, "structure": {"cell": {"a": 5.069, "c": 9.203}, "sites": [["Ag", "2b", 0, 0, 0], ["Cr", "2c", "1/3", "2/3", 0.25], ["Ir", "2d", "2/3", "1/3", 0.25], ["O", "12i", -0.0052, 0.3726, 0.6375]], "relaxed_in": "r²SCAN", "starting_structure": "a calculated one from the Alexandria database"}, "ground_state": {"method": "r²SCAN", "program": "dft", "energy_above_hull_meV_per_atom": 131, "band_gap_eV": 0.0, "band_gap_with_spin_orbit_eV": 0.0, "magnetic_order": "antiferromagnetic"}, "notes_on_the_results": {"notes": ["HSE06 can hold up moments and open a false gap in a compound of a 4d or 5d metal that is really a metal, as many ruthenates and molybdates are.", "The remaining notes are on the crystal's structure and ground state.", "In its magnetic order, a distortion strains the crystal by up to 1.8% and shifts atoms by up to 0.06 Å, which is averaged out in the structure that is given."]}, "run_times": {"this_property": ["HSE06 single point with band energies, 5 runs (36 atoms, 45 k-points, spin-polarised): from 2.6 min to 3.0 min (both of those: bands at 15 k-points) on 32 vCPUs (AMD EPYC), summing to 14 min.", "PBEsol+U single point, 6 runs (36 atoms, 12 k-points, spin-polarised): 17 to 39 s each on 4 vCPUs (AMD EPYC), summing to 3.2 min.", "PBEsol+U search for the lowest filling of the orbitals (36 atoms, 12 k-points, spin-polarised, light settings): 6.1 min on 4 vCPUs (AMD EPYC).", "Together these used 8.1 vCPU-hours."]}}